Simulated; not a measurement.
{"formula": "GeSi", "space_group": "F-43m", "property": "point defect", "of": {"defect": "Na on Si's site"}, "method": {"name": "DD-RSH-CAM supercell at one k-point, with the atoms relaxed from where r²SCAN left them after a search in PBEsol, and corrected for its size, with r²SCAN's changes of energy in a larger supercell of 128 atoms", "program": "VASP 6.6.1, with our DFT code for the band gap and the permittivities, and pydefect 0.10.1 for the correction", "known_error": "This sort of defect wasn't checked systematically, but donors' levels deeper than 0.1 eV were 0.4 eV from measured ones on average, and anion vacancies' 0.2 eV; those tests had no larger supercell and no relaxation in the hybrid. This method failed a later check on impurities of many sorts, though it would have passed without the cases in Ge. It missed 6 of 24 measured levels, and we allowed at most a fifth. With each missed one put at a band edge, it was off by 19% of the gap on average, and a guess of mid-gap by 28%. That leaves out 82 more, which it hadn't settled or hadn't been run for. Of the 17 in hosts other than Ge it missed 3, and was off by 14%, against that guess's 25%."}, "notes": ["VASP then relaxed the perfect cell and five of the defect's structures in DD-RSH-CAM, on the same lattice. The perfect cell's atoms hardly moved. The valence-band top is the perfect cell's highest level, moved by r²SCAN's step from its k-point to the true top, and the gap of 1.0 eV is DD-RSH-CAM's by our DFT code. DD-RSH-CAM's share of exact exchange falls from 100% at short range to 8% at long range, which is the inverse of the crystal's electronic permittivity, and is half way between at 0.4 Å.", "This Na has no valence electron left to give once the defect's charge is −3, so at −1 and +1 the further holes are on the host's atoms. Only the nearest neighbours are listed, so longer bonds may be left out."], "caution": "Some of these results are doubtful; see the notes after them.", "values": {"host_band_gap_eV": 1.01}, "structure": {"cell": {"a": 5.545}, "sites": [["Ge", "4a", 0, 0, 0], ["Si", "4c", 0.25, 0.25, 0.25]], "relaxed_in": "r²SCAN", "starting_structure": "a calculated one from the Materials Project"}, "ground_state": {"method": "r²SCAN", "program": "our DFT code", "energy_above_hull_meV_per_atom": 13, "magnetic_order": "none"}, "notes_on_the_results": {"notes": ["Charges from +1 to −3 were calculated, in a supercell of 54 atoms whose images lie 11.8 Å apart. There, at one mean-value k-point, away from Γ, VASP relaxed 16 defect structures with PBEsol, and then, with r²SCAN, the best at each charge that the defect held. A relaxation stops, often at its first step in the second functional, once it is predicted to gain under 4 meV more in the first or 8 meV in the second, and that gain is counted. One that runs out of steps may have up to 50 meV left. The size correction (after Kumagai and Oba) uses a static permittivity of 13.0.", "With r²SCAN, VASP also relaxed the states that are stable or nearly so in a larger supercell, of 128 atoms whose images lie 15.7 Å apart, and corrected them likewise. That changed their energies by +0.34 eV at +1, +0.33 eV at 0, +0.30 eV at −1, +0.14 eV at −2 and +0.07 eV at −3. DD-RSH-CAM wasn't run in that cell, and its energies at those charges are given the same changes. A still larger cell might move a level by up to as much again, either way.", "As the Fermi level rises through the gap, the defect's charge goes from +1 to 0, then −1, then −2. (+1/0) lies 0.40 eV above the valence-band top and 0.61 eV below the conduction-band bottom. (0/−1) lies 0.73 eV above the valence-band top and 0.28 eV below the conduction-band bottom. (−1/−2) lies 0.93 eV above the valence-band top and 0.08 eV below the conduction-band bottom.", "Counting from the valence-band top, the study from r²SCAN's energies, in HSE06's gap of 1.1 eV, has (+1/0) at 0.32 eV; (0/−1) at 0.68 eV; (−1/−2) at 0.92 eV. That puts (+1/0) 0.78 eV, (0/−1) 0.42 eV and (−1/−2) 0.18 eV below HSE06's conduction-band bottom. Not all of that study's levels are settled.", "At a charge of −2, with one unpaired electron and 34% of the atoms' spin on one Ge, it has 4 Ge at 2.66 to 2.77 Å and 2 Si at 3.12 to 3.15 Å, where Si had 4 Ge at 2.40 Å, and lies 1.1 Å off the site, and one Ge atom has moved 1.3 Å away from the defect's site. At a charge of −1, it has 4 Ge at 2.68 to 2.80 Å and 1 Si at 3.19 Å, where Si had 4 Ge at 2.40 Å, and lies 1.1 Å off the site, and one Ge atom has moved 1.0 Å away from the defect's site. At a charge of 0, with one unpaired electron and 57% of the atoms' spin on three Ge, it has 4 Ge at 2.64 to 2.86 Å, where Si had 4 Ge at 2.40 Å, and lies 1.1 Å off the site. At a charge of +1, it has 4 Ge at 2.66 to 2.93 Å and 2 Si at 3.24 Å, where Si had 4 Ge at 2.40 Å, and lies 1.0 Å off the site.", "The defect's own relaxation in DD-RSH-CAM gained 0.02 eV at +1, 0.02 eV at 0, 0.04 eV at −1, 0.01 eV at −2 and 0.00 eV at −3.", "At a charge of +1 the defect can capture an electron from the conduction-band bottom, which frees 0.61 eV. The atoms then move, by 2.4 amu^½ Å in mass-weighted distance, and give 0.07 eV to phonons, so the emission peaks at 0.53 eV. They relax too little within the cell for the phonons' energy to be told from noise, but by a classical estimate the band is 0.15 eV wide at half its height at 300 K. As it came, that energy is 34 meV, for a Huang–Rhys factor of 2.2, which is only for information. The two states' parabolas cross 0.94 eV up, which is the classical barrier to capture without light. Any error in DD-RSH-CAM's gap passes into these energies. With so little relaxation the barrier can't be told from noise either. This hybrid's light wasn't checked against measurement.", "That near the conduction-band bottom, and at so high a charge, (−1/−2) may not lie in the gap at all, given the error of the correction for the cell's size.", "The charge −1 is stable by only 0.10 eV, which is within this method's error, so it may not be stable at all.", "Another form of this crystal is 5 meV per atom lower, so this one may be unstable to a distortion that this supercell can't hold.", "The functionals r²SCAN, HSE06 and DD-RSH-CAM agree that this defect can turn positive (a donor level) or negative (an acceptor level), and that it is stable at a charge of +1, 0, −1 and −2. A level counts here however deep it is, and needn't dope the crystal. Of the levels that can be compared, (0/−1) differs most: r²SCAN, HSE06 and DD-RSH-CAM put it 62%, 69% and 72% of the way up their gaps, and differ by 10% of the gap. Levels that aren't settled in r²SCAN are left out of this comparison, and the functionals may differ more on those. These results aren't independent: each hybrid starts from r²SCAN's structures and spins and tries no other charge, and r²SCAN takes HSE06's band edges.", "Across a series of dopants on Si's site in this crystal, r²SCAN, HSE06 and DD-RSH-CAM mostly agree on the trend of the levels that all three give as values. Among 7 dopants, 18 pairs of those levels have the same charges and lie at least 5% of the gap apart in some functional, and all three put 15 of these pairs in the same order. That leaves out any level that one of them doesn't settle, on which they may agree less. On whether a dopant can turn positive, negative, both or neither anywhere in the gap, they agree for 11 of the 14 whose stable charges all three give.", "The remaining notes are on the crystal's structure and ground state.", "At its size, the gap in r²SCAN is typically 20 to 40% too narrow, by our tests, and can be under half the real one."]}, "run_times": {"this_property": ["Our DFT code, r²SCAN DFPT permittivity and Born charges with their ground state (2 atoms, 7×7×7 k-mesh, 10×10×10 k-mesh for the density and further k-points of its own for the field's response): 20 s on 4 vCPUs (Intel Xeon Platinum 8488C).", "Our DFT code, RPA@r²SCAN dielectric matrix at one q-point with its ground state (2 atoms, 2×2×2 k-mesh, 383 empty bands, 150 eV screening cutoff): 2 s on 4 vCPUs (AMD EPYC).", "Our DFT code, DD-RSH-CAM single point (2 atoms, 7×7×7 k-mesh): 4 s on 16 vCPUs (AMD EPYC).", "Our DFT code, DD-RSH-CAM's screened stand-in single point with band energies (2 atoms, 7×7×7 k-mesh, bands at 3 k-points): 7 s on 16 vCPUs (AMD EPYC).", "Our DFT code, r²SCAN single point (2 atoms, 6×6×6 k-mesh): 2 s on 4 vCPUs (AMD EPYC 9R05).", "Our DFT code, HSE06 single point with band energies (2 atoms, 7×7×7 k-mesh, bands at 3 k-points): 6 s on 16 vCPUs (AMD EPYC).", "Our DFT code, r²SCAN single point with band energies (2 atoms, 432 k-points, bands at 4 k-points): 3 s on 4 vCPUs (Intel Xeon 6975P-C).", "Our DFT code, r²SCAN DFPT Γ-point phonons, permittivity and Born charges with their ground state (2 atoms, 7×7×7 k-mesh, 10×10×10 k-mesh for the density and further k-points of its own for the field's response): 12 s on 4 vCPUs (Intel Xeon 6975P-C).", "pydefect, finite-size charge corrections, 26 runs: 1 to 3 s each on 4 vCPUs (AMD EPYC), summing to 63 s.", "Its runs, timed or not, include those on the perfect crystal, and the semilocal search for the defect's structures."]}}